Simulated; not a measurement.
{"formula": "GaP", "space_group": "F-43m", "property": "sound speeds, the Debye temperature, and rough estimates of the thermal conductivity", "method": {"name": "Christoffel's equation for sound, starting from the crystal as relaxed in MS2", "program": "VASP 6.6.1", "run_in": "MS2", "by_quantity": ["Debye temperature, longitudinal speed of sound, transverse speed of sound: MS2, from the elastic constants"], "in_general": "The elastic constants, from strained cells in the ground state's own method, give the speeds and the Debye temperature. Cahill's model gives the conductivity of a glass, and Slack's formula a rough one for the crystal, with no scattering calculated and the anharmonicity guessed from Poisson's ratio. In our test on 51 measured crystals, with r²SCAN's elastic constants, Slack's was typically off by a factor of 2.6, either way. The ground state's own program gives the stresses. Our own scripts fit the elastic constants to them, and apply the published formulas."}, "values": {"longitudinal_sound_speed_of_a_polycrystal_in_km/s": 6.27, "shear_sound_speed_of_a_polycrystal_in_km/s": 3.72, "Debye_mean_of_the_sound_speeds_in_km/s": 4.09, "highest_sound_speed_in_any_direction_in_km/s": 6.65, "lowest_sound_speed_in_any_direction_in_km/s": 3.11, "acoustic_impedance_of_a_polycrystal_in_MRayl": 25.8, "Debye_temperature_from_the_elastic_constants_in_K": 446, "least_lattice_thermal_conductivity_at_300_K_by_Cahill's_model_in_W/(m_K)": 0.9, "lattice_thermal_conductivity_at_300_K_by_Slack's_formula_in_W/(m_K)": 42.2}, "structure": {"cell": {"a": 5.459}, "sites": [["Ga", "4a", 0, 0, 0], ["P", "4c", 0.25, 0.25, 0.25]], "relaxed_in": "MS2", "starting_structure": "a measured one from the Crystallography Open Database"}, "notes_on_the_results": {"notes": ["Sound, from the elastic constants by VASP's MS2: in a polycrystal 6.27 km/s lengthwise and 3.72 in shear, from a bulk modulus of 85.9 GPa, a shear modulus of 56.9 GPa and a density of 4.11 g/cm³. Its acoustic impedance is 25.8 MRayl.", "The three waves' speeds in km/s are 5.81, 4.19 and 4.19 along a. Over all directions they range from 3.11 to 6.65.", "Debye temperature: 446 K, from a mean speed of 4.09 km/s, which is over the single crystal's directions and weights the slowest waves most.", "Cahill's model gives 0.90 W/(m K) at 300 K for the conductivity that its lattice would have as a glass, which is roughly the least that it could have.", "Slack's formula gives 42 W/(m K) at 300 K, for 2 atoms in the primitive cell and a Grüneisen parameter of 1.40, which is only guessed from Poisson's ratio, 0.23. No scattering of phonons was calculated."]}, "run_times": {"this_calculation": ["The learned potential PET-OMat, finite-difference Hessian to precondition DFT's relaxation, 2 runs (2 atoms): 9 s each on 4 vCPUs (AMD EPYC).", "VASP, MS2 relaxation in a fixed cell for the elastic constants, 2 runs (2 atoms, 432 k-points, 3 steps): 2.6 min each on 4 vCPUs (AMD EPYC).", "Together these used 22 vCPU-minutes."]}}